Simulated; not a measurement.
{"formula": "Ba2MgC6O6N6", "space_group": "R-3", "property": "Seebeck coefficient against doping and temperature", "of": {"carriers": "electrons"}, "method": {"name": "Boltzmann equation at a constant relaxation time, on HSE06's bands with spin–orbit coupling, as our own script fitted them to its levels and r²SCAN's", "program": "The DFT code and BoltzTraP2 26.3.1"}, "notes": ["BoltzTraP2 interpolated the bands from 126 k-points that symmetry leaves distinct, and misses further points near the edges by about 1 meV.", "Each mass is that of one parabolic band with as many electrons and the same conductivity or Seebeck coefficient.", "The values without an axis are for grains of all orientations side by side.", "While one sign of carrier conducts, the coefficient depends on how the relaxation time changes with energy, and not on its length. The second set of values has scattering in proportion to the density of states, which in doped crystals missed measurements by more, nearly always falling short, and sometimes had the wrong sign.", "The highest power factor is sought among the dopings of 10¹⁷ to 10²¹ per cm³ that give the coefficient the carriers' own sign, and leave the Fermi level within 0.5 eV of the gap.", "Doping only moves the Fermi level in the static crystal's bands, which is crude at 10²¹ per cm³. Phonon drag and polarons are left out, and whether the crystal can be so doped or so heated isn't calculated.", "The remaining notes are on the crystal's structure and ground state.", "The gap in r²SCAN is typically 20 to 30% too narrow, by our tests."], "caution": "Some of these results are doubtful; see the notes after them.", "structure": {"cell": {"a": 6.986, "c": 16.975}, "sites": [["Ba", "6c", 0, 0, 0.216], ["Mg", "3a", 0, 0, 0], ["C", "18f", 0.0583, 0.2121, 0.5896], ["O", "18f", 0.0265, 0.7772, 0.0778], ["N", "18f", 0.0595, 0.219, 0.4101]], "relaxed_in": "r²SCAN", "starting_structure": "a measured one from the Crystallography Open Database"}, "values": {"net_doping_per_cm3": [1e+18, 1e+19, 1e+20, 1e+21], "seebeck_coefficient_microvolt_per_K": {"300 K": [-647, -449, -255, -92], "600 K": [-734, -536, -338, -150], "900 K": [-775, -576, -378, -183]}, "seebeck_coefficient_with_scattering_by_density_of_states_microvolt_per_K": {"300 K": [-582, -384, -192, -28], "600 K": [-678, -480, -283, -103], "900 K": [-732, -534, -336, -147]}, "seebeck_coefficient_by_axis_microvolt_per_K": {"a": {"300 K": [-653, -455, -262, -102], "600 K": [-743, -545, -348, -160], "900 K": [-783, -584, -386, -190]}, "c": {"300 K": [-629, -431, -236, -57], "600 K": [-698, -499, -301, -105], "900 K": [-737, -539, -341, -143]}}, "conductivity_over_relaxation_time_1e18_per_ohm_m_s": {"300 K": [0.016, 0.16, 1.5, 11], "600 K": [0.0097, 0.097, 0.95, 7.8], "900 K": [0.0069, 0.069, 0.68, 5.9]}, "conductivity_over_relaxation_time_by_axis_1e18_per_ohm_m_s": {"a": {"300 K": [0.017, 0.17, 1.7, 13], "600 K": [0.012, 0.12, 1.1, 9.6], "900 K": [0.0086, 0.086, 0.85, 7.5]}, "c": {"300 K": [0.012, 0.12, 1.1, 6.9], "600 K": [0.006, 0.06, 0.58, 4.1], "900 K": [0.0036, 0.036, 0.35, 2.7]}}, "fermi_level_above_the_conduction_band_bottom_eV": {"300 K": [-0.13, -0.07, -0.01, 0.08], "600 K": [-0.33, -0.21, -0.09, 0.04], "900 K": [-0.56, -0.38, -0.2, 0.0]}, "conductivity_mass_in_electron_masses": {"300 K": [1.8, 1.8, 1.9, 2.6], "600 K": [2.9, 2.9, 3.0, 3.6], "900 K": [4.1, 4.1, 4.1, 4.7]}, "seebeck_mass_in_electron_masses": {"300 K": [3.3, 3.3, 3.3, 3.3], "600 K": [3.2, 3.2, 3.2, 3.1], "900 K": [2.9, 2.9, 2.9, 2.8]}, "highest_power_factor_over_relaxation_time_1e10_W_per_m_K2_s": {"300 K": 12, "600 K": 18, "900 K": 20}, "doping_at_that_power_factor_per_cm3": {"300 K": 3e+20, "600 K": 6e+20, "900 K": 9e+20}, "seebeck_coefficient_at_that_power_factor_microvolt_per_K": {"300 K": -161, "600 K": -186, "900 K": -193}, "gap_of_these_bands_eV": 5.69}, "ground_state": {"method": "r²SCAN", "program": "dft", "energy_above_hull_meV_per_atom": 2, "magnetic_order": "none"}, "notes_on_the_results": {"notes": ["The bands are r²SCAN's, corrected by a fit to HSE06's own levels at 34 k-points. Near the edges the fit misses a point that is left out of it by about 7 meV, on average.", "The bands have a gap of 5.69 eV, against a gap of 4.75 eV in r²SCAN with spin–orbit coupling.", "Within 0.3 eV of their bottom, the conduction bands have minima at the zone-boundary point k = (0, 0.5, 1) (3 valleys) and at a point near k = (0.33, 0.31, 0.53) (6 valleys, 0.23 eV higher). Here k is in the reciprocal axes of the conventional cell. Valleys with a barrier of under 15 meV between them count as one."], "on_the_method": {"known_error": "In our only tests with gaps over 1 eV in r²SCAN, on three oxides and TiCoSb, whose gaps reach 2.2 eV, it fell short of all 14 measured coefficients, typically by a third."}}, "run_times": {"this_property": ["r²SCAN+SOC single point with band energies, 4 runs (21 atoms, 50 k-points): from 10 s (bands at 4 k-points) to 52 s (bands at 112 k-points) on 16 vCPUs (AMD EPYC), summing to 98 s.", "Gaussian-process model of a hybrid's correction to the bands, 3 runs: 2 s each on 4 vCPUs (AMD EPYC), summing to 6 s.", "HSE06+SOC single point with band energies, 2 runs (21 atoms, 16 k-points, light settings): 2.2 min (bands at 12 k-points) and 3.2 min (bands at 18 k-points) on 16 vCPUs (AMD EPYC).", "BoltzTraP2, band interpolation and Boltzmann transport (21 atoms, 14 bands, 126 irreducible k-points): 10 s on 4 vCPUs (AMD EPYC).", "BoltzTraP2, band interpolation and search for valleys (21 atoms, 14 bands, 126 irreducible k-points): 3 s on 4 vCPUs (AMD EPYC).", "Together these used 1.9 vCPU-hours."]}}